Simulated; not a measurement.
{"formula": "AgAlTeSe", "space_group": "I2_12_12_1", "property": "point defect", "of": {"defect": "Mn on Al's site"}, "method": {"name": "HSE06 supercell at one k-point, with the atoms held where r²SCAN+rVV10 left them after a search in PBEsol, and corrected for its size", "program": "VASP 6.6.1, with our DFT code for the band gap and the permittivities, and pydefect 0.10.1 for the correction", "known_error": "Twelve levels of V to Ni in five semiconductors, none an oxide or halide, lay 0.2 eV too near the valence band on average and up to 0.75."}, "notes": ["Charges from +4 to −2 were calculated, in a supercell of 48 atoms whose images lie 11.4 Å apart. There, at one mean-value k-point, away from Γ, VASP relaxed 39 defect structures with PBEsol, and then, with r²SCAN+rVV10, the best at each charge that the defect held. A relaxation stops, often at its first step in the second functional, once it is predicted to gain under 4 meV more in the first or 8 meV in the second, and that gain is counted. One that runs out of steps may have up to 50 meV left. The size correction (after Kumagai and Oba) uses a static permittivity of 8.8 to 9.2 by axis.", "Where Mn has a partly filled d or f shell, its levels are less sure, since its structures and spins come from semilocal functionals, and a hybrid too can misplace such a shell.", "Only the nearest neighbours are listed, so longer bonds may be left out.", "The remaining notes are on the crystal's structure and ground state.", "r²SCAN+rVV10 puts Cu's and Ag's filled d levels too high, so such a compound's gap is typically 0.6 to 1.1 eV too narrow, and can close.", "With spin–orbit coupling a gap in r²SCAN+rVV10 is usually too narrow, so it needn't be nearer the real one than the gap without."], "caution": "Some of these results are doubtful; see the notes after them.", "structure": {"cell": {"a": 6.078, "b": 6.281, "c": 11.382}, "sites": [["Ag", "4c", 0, 0.25, 0.1107], ["Al", "4c", 0, 0.25, 0.6164], ["Te", "4a", 0.7328, 0, 0.25], ["Se", "4b", 0.25, 0.9593, 0]], "relaxed_in": "r²SCAN+rVV10", "starting_structure": "a calculated one, made by putting other elements into a structure from the Materials Project or the Crystallography Open Database and relaxing it with the learned potential PET-OMat"}, "values": {"host_band_gap_eV": 2.07, "stable_charges": null, "transition_levels": [{"charges": "+1/0", "above_valence_band_eV": null, "below_conduction_band_eV": null}, {"charges": "0/-1", "above_valence_band_eV": 0.46, "below_conduction_band_eV": 1.61}]}, "ground_state": {"method": "r²SCAN+rVV10", "program": "our DFT code", "energy_above_hull_meV_per_atom": 27, "magnetic_order": "none"}, "notes_on_the_results": {"notes": ["VASP then ran HSE06 on five of the defect's structures and on the perfect cell, with the atoms held. Those are the states that were stable in r²SCAN or might become so, with any other spin that lay lowest in PBEsol but that neither of the two could hold, and the hybrid hasn't tested any other charge. The valence-band top is the perfect cell's highest level, moved by r²SCAN's step from its k-point to the true top, and the gap of 2.1 eV is HSE06's by our DFT code. These values leave out spin–orbit coupling, which narrows the ground state's gap by 0.14 eV.", "A carrier is widely spread in the hybrid. In so small a cell its exchange with itself and the size correction then make its level too deep, so that isn't settled.", "As the Fermi level rises through the gap, the defect's charge seems to go from +1 to 0, then −1. (+1/0) isn't settled, and came out 0.07 eV above the valence-band top and 2.00 eV below the conduction-band bottom. (0/−1) lies 0.46 eV above the valence-band top and 1.61 eV below the conduction-band bottom.", "Counting from the valence-band top, the study from r²SCAN+rVV10's energies, in the same gap, has (0/−1) at 0.40 eV. Not all of that study's levels are settled.", "At a charge of +1, with three unpaired electrons and 78% of the atoms' spin on one Mn, it has 2 Se at 2.43 Å and 2 Te at 2.66 Å, where Al had 2 Se at 2.41 Å and 2 Te at 2.60 Å. At a charge of 0, with four unpaired electrons and 88% of the atoms' spin on one Mn, it has 2 Se at 2.46 Å and 2 Te at 2.68 Å, where Al had 2 Se at 2.41 Å and 2 Te at 2.60 Å. At a charge of −1, with five unpaired electrons and 98% of the atoms' spin on one Mn, it has 2 Se at 2.50 Å and 2 Te at 2.70 Å, where Al had 2 Se at 2.41 Å and 2 Te at 2.60 Å.", "In HSE06 some of the charge is in a band at a charge of +4, so that state is left out.", "At a charge of +1 and 0 a carrier has a wide orbital, which in so small a cell gains up to 0.10 eV too much by exchange with itself, so it may be bound that much less."]}, "run_times": {"this_property": ["Our DFT code, r²SCAN single point, 2 runs (8 atoms): 12 s (48 k-points) and 19 s (180 k-points) on 4 vCPUs (AMD EPYC).", "Our DFT code, r²SCAN single point with band energies, 2 runs (8 atoms, 48 k-points): 9 s (bands at 4 k-points) and 21 s (bands at 76 k-points) on 4 vCPUs (AMD EPYC).", "Our DFT code, HSE06 single point with band energies (8 atoms, 48 k-points, bands at 2 k-points): 57 s on 16 vCPUs (AMD EPYC).", "Our DFT code, r²SCAN single point with band energies (8 atoms, 5×5×5 k-mesh, bands at 4 k-points): 12 s on 4 vCPUs (AMD EPYC).", "Our DFT code, r²SCAN DFPT Γ-point phonons, permittivity and Born charges with their ground state (8 atoms, 72 k-points, 6×6×6 k-mesh for the density and further k-points of its own for the field's response): 56 s on 16 vCPUs (AMD EPYC).", "pydefect, finite-size charge corrections, 43 runs: 2 to 3 s each on 4 vCPUs (Intel Xeon), summing to 1.7 min.", "Its runs, timed or not, include those on the perfect crystal, and the semilocal search for the defect's structures."]}}